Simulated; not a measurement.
{"step": "CHNH* → HCN* + H*", "face": "C49-TiSi₂(021)", "about": "Part of a network of reactions for the thermal atomic layer deposition of TiSi2 on itself. The slab was cut from the crystal at rev-vdW-DF2's lattice (a = 3.537, b = 13.585, c = 3.572 Å), and is 8.6 Å thick, with its lowest 56% of atoms held and Si outermost. In rev-vdW-DF2 it had the lowest surface energy, by only 0.1%, of 34 endings of 9 low-index faces that aren't polar, each in its smallest cell, at chemical potentials midway between those of the film's equilibria with its two neighbouring solids. In rev-vdW-DF2's tests of this slab with Cl, CO and an adatom, a finer k-mesh than the energies' moved an energy of adsorption by up to 0.010 eV (0.7%), a wider cell (where the site was the same) by 0.01 eV (0.8%), and more held layers by 0.04 eV (3.3%), where the percentages are of those energies' mean size. By rev-vdW-DF2's static energies this ending would take up more Si even at the film's Si-poor limit, so a lone fragment here binds to a face that would probably be partly covered. The solid TiSi2 of a cycle's reactions is the usual form, against which this one's static energy is -0.015 eV an atom in rev-vdW-DF2. The film is taken to be this form of the crystal, though it may grow in another, or be amorphous.", "method": "Plane-wave PAW DFT in our DFT code. rev-vdW-DF2 made the structures and vibrations, from starts that learned potentials proposed, and r²SCAN+rVV10, optB88-vdW and RPBE are single points on those structures. optB88-vdW is close kin to rev-vdW-DF2, so their agreement shows little, and RPBE has no dispersion, so it binds large fragments too weakly. A star marks what is adsorbed. Each fragment is alone in its cell on a clean face, where a film that grows is crowded and rough. Energies are electronic, with no zero-point energy unless they say so. The slab is Ti30Si60, with its lowest 50 atoms held, in a cell of 1.36 nm² by 25 Å, with a dipole correction. Its k-mesh is 2×2 shifted for structures and 3×3 for energies, which are extrapolated from a Gaussian smearing of 0.2 eV. Each energy had a search for lower electronic states. rev-vdW-DF2's also tested for a magnet, and the other methods have spin only where it found one. Wavenumbers are with the slab held still, so by the reduced mass the stretch of a bond to one of its atoms is too low, by up to about half where that atom is much the lighter. Reactants and products are each at their lowest found, and apart, from runs that aren't among those timed here. Atoms count as bonded within 1.22 times the sum of their covalent radii plus 0.1 Å, and hollows of different stacking aren't told apart.", "search": "The learned potential PET-MAD began 18 scans and 40 guesses with the bonds half made, and refined the lowest, which it also tried at 24 other places. Another learned potential climbed from 32 copies of the lowest tops. DFT tried 2 of the lowest paths, and a lower one may exist. Moves between sites and conformers are taken to be faster than the step. One calculator jumped between all these structures, which is the likely cause of any warning on its trajectory's energy.", "known_errors": ["Against 15 barriers of small molecules on Ru, Rh, Ir and NiAl, derived from measurements (three are those of functionals that match molecular beams, one of them RPBE), the mean absolute error was 0.41 eV (46% of the mean size) in rev-vdW-DF2, 0.50 (55%) in r²SCAN+rVV10, 0.35 (39%) in optB88-vdW and 0.16 (18%) in RPBE. On average rev-vdW-DF2 put the 7 from the gas 0.56 eV (77%) too low, the 5 splittings on the surface 0.29 eV (31%) too low and the 3 recombinations 0.28 eV (22%) too high. In rev-vdW-DF2, 29 differences between them of over 0.2 eV (0.87 on average) were 58% off, and 86% had the right sign. So rev-vdW-DF2 missed our pass mark (0.2 eV and 25%, with differences under 50% off and 85% right in sign). RPBE met it. Trends between faces are barely tested. No measured case had a halogen, a precursor or a large ligand, or was on Mo or a silicide.", "A random 162 steps were searched again on PET-MAD alone, about three times as hard and from another seed. In rev-vdW-DF2 its top was over 0.1 eV lower (about 14% of a typical barrier) in 24, and that much higher in 11. Only 10 of the lower ones were converged saddles that lead to the products, and those were at most 0.5 eV lower.", "As a test of the program alone, VASP made r²SCAN+rVV10 single points on the same structures for 1099 steps of smaller fragments without spin. Its barriers differed from our DFT code's by a mean 0.004 eV (0.6% of their mean size), and by at most 0.03."], "outcome": "The top is a saddle that was converged on DFT's forces, with a negative curvature along its mode. DFT relaxations from its two sides gave the structures before and after it. Those could stop at 0.05 eV/Å, so either may be a shelf and no true minimum.", "top_above_the_reactants_eV": {"rev-vdW-DF2": 0.81, "r²SCAN+rVV10": 0.92, "optB88-vdW": 0.87, "RPBE": 1.05, "range": "0.24 eV, 26% of their mean size (0.11 eV without RPBE)"}, "reaction_energy_eV": {"rev-vdW-DF2": -0.19, "r²SCAN+rVV10": -0.15, "optB88-vdW": -0.18, "RPBE": 0.06, "range": "0.25 eV, 172% of their mean size (0.04 eV without RPBE)", "signs": "differ, but only by RPBE's"}, "rates": {"about": "By transition-state theory, at kT/h over the highest in free energy of the top and the two sides, with no tunnelling, diffusion or count of equivalent paths. Where two fragments meet, a constant is per site, and is to be multiplied by both coverages. The adsorbate's atoms vibrate harmonically on a rigid slab, with imaginary modes and those under 50 cm⁻¹ raised to that, which understates the entropy of what is loosely bound.", "°C": [200, 300, 400], "forward": {"rev-vdW-DF2_zero_point_change_to_the_top_eV": -0.2, "rev-vdW-DF2_prefactor_over_the_top_at_300_°C_per_s": "3.6e+12", "log10_rate_constant_per_s": {"rev-vdW-DF2": [6.0, 7.2, 8.0], "r²SCAN+rVV10": [4.8, 6.2, 7.2], "optB88-vdW": [5.4, 6.7, 7.6], "RPBE": [3.4, 5.1, 6.2], "range": [2.6, 2.1, 1.8], "range_without_RPBE": [1.2, 1.0, 0.8]}}, "backward": {"rev-vdW-DF2_zero_point_change_to_the_top_eV": -0.04, "rev-vdW-DF2_prefactor_over_the_top_at_300_°C_per_s": "7.8e+12", "log10_rate_constant_per_s": {"rev-vdW-DF2": [2.6, 4.4, 5.7], "r²SCAN+rVV10": [1.9, 3.8, 5.2], "optB88-vdW": [2.1, 4.0, 5.3], "RPBE": [2.7, 4.5, 5.8], "range": [0.8, 0.7, 0.6], "range_without_RPBE": [0.7, 0.6, 0.5]}}}, "in_rev-vdW-DF2": {"apart": {"CHNH*": "C to 1 Si; N to 1 Ti", "HCN*": "C to 1 Si and 1 Ti; N to 1 Si and 2 Ti", "H*": "H to 1 Si"}, "along_the_path": {"before": {"eV_against_the_top_on_the_structures_mesh": -0.28, "parting_N3–H4_Å": 1.05, "bonded": "C to 1 Si and 1 Ti; N to 1 Si and 1 Ti"}, "top": {"eV_against_the_top_on_the_structures_mesh": 0.0, "parting_N3–H4_Å": 1.35, "bonded": "C to 1 Si and 1 Ti; N to 1 Si and 2 Ti; H to 1 Ti"}, "after": {"eV_against_the_top_on_the_structures_mesh": -0.92, "parting_N3–H4_Å": 2.57, "bonded": "C to 1 Si and 1 Ti; N to 1 Si and 2 Ti; H to 1 Si"}}, "at_the_top": {"bonds_to_the_slab_Å": {"C1–Si(s)": [1.9], "C1–Ti(s)": [2.17], "N3–Si(s)": [1.85], "N3–Ti(s)": [2.21, 2.35], "H4–Ti(s)": [1.92]}, "own_bonds_Å": {"C1–H2": 1.09, "C1–N3": 1.43, "N3–H4": 1.35}, "bader_charge_e": -1.91, "bader_charges_e": {"C1": -0.58, "H2": 0.07, "N3": -1.44, "H4": 0.04}, "work_function_eV": {"clean": 4.95, "with_it": 4.75}, "d_band_centre_of_the_bonded_atoms_when_clean_eV": 1.01, "largest_move_of_a_slab_atom_Å": 0.2, "wavenumbers_cm-1": "1246i 271 362 410 518 568 620 868 974 1161 1415 3043", "structure_Å": "C1 0.00 0.00 0.74; H2 -0.26 0.52 1.67; N3 1.40 -0.07 0.43; H4 1.61 -1.41 0.42; Ti(s) 0.30 1.03 -1.14; Si(s) -1.30 -0.94 -0.27; Ti(s) 2.79 -1.21 -1.08; Si(s) 2.66 1.25 0.19"}}, "run_times": ["a search for a fragment's poses with the learned potential PET-MAD (94 atoms): 176 s on 16 vCPUs (Intel Xeon).", "a search for a step's saddles with the learned potential PET-MAD (94 atoms): 1,169 s on 16 vCPUs (Intel Xeon).", "rev-vdW-DF2 search for a saddle and its ends in our DFT code, with the learned potential PET-MAD choosing the steps (94 atoms): 476 s on 16 vCPUs (AMD EPYC).", "rev-vdW-DF2 relaxation of a slab in our DFT code (90 atoms): 52 s on 16 vCPUs (Intel Xeon).", "rev-vdW-DF2 single point on a slab in our DFT code, with a search for lower electronic states, 3 runs (90 to 94 atoms): 31 to 283 s each on 16 vCPUs (AMD EPYC, Intel Xeon).", "r²SCAN+rVV10 single point on a slab in our DFT code, with a search for lower electronic states, 2 runs (90 to 94 atoms): 119 to 163 s each on 16 vCPUs (AMD EPYC).", "optB88-vdW single point on a slab in our DFT code, with a search for lower electronic states, 2 runs (90 to 94 atoms): 33 to 90 s each on 16 vCPUs (AMD EPYC, Intel Xeon).", "RPBE single point on a slab in our DFT code, with a search for lower electronic states, 2 runs (90 to 94 atoms): 32 to 44 s each on 16 vCPUs (AMD EPYC).", "searches for saddles and their ends with a learned potential, and not DFT (94 atoms): 18 s on one shared H100.", "rev-vdW-DF2 force constants of an adsorbate by finite differences in our DFT code (94 atoms): 596 s on 16 vCPUs (Intel Xeon)."]}